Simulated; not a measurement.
{"material": "amorphous SiO₂/largely crystalline HfO₂ with an oxide layer of 50% La and 50% Sm", "family": "dipole layers between amorphous silica and largely crystalline hafnia", "design": {"dopant": "La", "codopant": "Sm", "share": 50}, "added_cations_1e14_per_cm2": {"La": 3.63, "Sm": 3.63}, "method": "Learned potentials made this structure. NEP89 quenched the two films, and PET-MAD relaxed them, and then, with every mass set to 25 u, melted the middle of the stack at 5000 K, held it at 3200 K for 4.5 ps, cooled it to 1400 K in 9 ps and then to 100 K, and relaxed it. r²SCAN in our DFT code at 500 eV (PAW, Γ point, dipole correction) then relaxed it for up to 12 steps, towards 0.12 eV/Å. Atoms tagged 0 stayed where the potentials put them, and those tagged 2 moved as one body. The undoped stacks' and crystalline oxides' values were calculated beforehand in our DFT code, with the same PAW files. A threshold shift is the vacuum step of a blank, which is the same stack with a layer of HfO₂, less this stack's. The learned potential is poor for open 4f shells, so it melted Y in place of Sm, and only the DFT relaxation tells the two apart. There Sm is trivalent, with its 4f electrons held in the core, so their levels are left out of the gap.", "check_against_measurements": "This method missed its check: for six elements, differences between mean shifts were 0.32 V off, where 0.25 was allowed and predicting no change gives 0.44. That supports a large change's direction, and not its size. The other quantities are unchecked. No measured shift was compared for Sm.", "limits": "There is no silicon channel, gate metal or fixed charge, and the layer was put at the interface by hand. The potentials have no explicit long-range electrostatics. PET-MAD's energies favour large dipoles more than r²SCAN's do, so it probably exaggerates differences between layers. The slab's free faces can set its gap. The melt's height is fixed by an assumed volume for each oxide, which the added thickness mostly repeats.", "note": "This is one small glass. Its step scatters from glass to glass by 0.6 to 1.2 V, depending on the layer, so only the mean of many is a prediction. A state's shares are as our DFT code divides it among the atoms, and another division would give other shares.", "caution": "Some of these results are doubtful; see the notes after them.", "zero_of_the_shifts": "The blank only adds HfO₂ to HfO₂, which should shift nothing, yet its vacuum step lies 0.26 ± 0.05 V from that of the stack with no layer, for an unknown cause. So the zero of these shifts is unsure by about that much, and those from the blank were mostly more negative than the measured ones.", "threshold_shift_of_all_cells_V": {"mean": -0.546, "standard_error": 0.072, "cells": 128, "mean_from_the_stack_with_no_layer": -0.282}, "r2SCAN": {"vacuum_step_hafnia_less_silica_eV": -1.289, "slab_gap_eV": 4.331, "highest_filled_state_shares": {"Si": 0.0, "O": 0.95, "Hf": 0.05, "La": 0.0, "Sm": 0.0}, "lowest_empty_state_shares": {"Si": 0.0, "O": 0.51, "Hf": 0.37, "La": 0.09, "Sm": 0.03}, "threshold_shift_V": -0.255, "largest_force_left_eV_per_angstrom": 0.1, "dopants": {"La": {"effective_coordination_number": 4.57, "oxygen_bond_angstrom": 2.411, "share_of_its_oxygens_on_Si": 0.24, "share_of_its_oxygens_on_Hf": 0.76}, "Sm": {"effective_coordination_number": 5.76, "oxygen_bond_angstrom": 2.376, "share_of_its_oxygens_on_Si": 0.43, "share_of_its_oxygens_on_Hf": 0.62}}, "Si_O_Si_bridges": 43, "oxygens_on_one_Si": 10, "O_O_bonds": 0}, "structure_from_the_learned_potentials": {"cell_angstrom": [10.5, 10.5, 29.0], "elements": "Si O Si Si Si O O O O Si O O Si O O O O O Si O O Si O O Si Si O Si O Si O O O O Si O O Si O Si O O O Si Si O Si Si Si O Si O O O Si O O O O O O O O Si O O O O O Si O O Hf O Hf O O O O O O Hf O O O Hf Hf O Hf O O Hf Hf Hf O O Hf O Hf O O Hf Hf Hf O Hf O O O Hf O O Hf Hf Hf O O O O O O Hf O O Hf O O O O O O O O O O Hf O O Hf Hf O O O O La O O O Sm O La La O La O Sm O Sm O O O Sm O O", "tags": "00001001110001000001110011011001110110111000011011000011100110111100100022121212221221212222211121112112212222112212212112211122222111111211111111111111111111111111", "positions_angstrom": [[8.664, 9.329, 6.204], [10.185, 8.838, 6.143], [7.684, 6.596, 6.057], [7.259, 2.282, 8.483], [7.683, 8.926, 11.545], [2.057, 10.131, 6.125], [5.978, 1.662, 7.689], [2.233, 6.202, 11.38], [4.645, 6.912, 12.204], [2.809, 2.378, 9.03], [9.453, 3.037, 5.21], [3.985, 9.291, 7.6], [4.941, 5.082, 6.23], [10.014, 1.736, 11.392], [10.035, 4.465, 7.459], [1.264, 8.725, 8.189], [8.048, 9.364, 7.724], [1.68, 3.224, 8.256], [7.469, 8.053, 8.523], [3.635, 5.014, 14.901], [3.629, 7.355, 9.588], [3.323, 9.275, 14.395], [6.226, 5.941, 5.714], [8.746, 0.332, 5.594], [5.205, 4.331, 9.132], [3.826, 6.427, 10.929], [8.416, 2.32, 7.368], [9.198, 0.739, 10.418], [4.234, 3.071, 9.072], [5.539, 1.998, 6.143], [4.389, 0.881, 5.873], [1.453, 4.835, 16.633], [0.141, 7.638, 10.197], [7.887, 1.404, 9.719], [3.386, 0.126, 6.914], [2.424, 2.15, 10.581], [0.466, 5.004, 9.876], [2.026, 5.938, 6.078], [10.047, 10.299, 9.388], [4.797, 10.003, 11.692], [6.729, 3.707, 9.11], [6.88, 1.986, 5.22], [7.811, 8.13, 5.456], [4.512, 8.522, 8.901], [0.859, 4.606, 8.373], [3.777, 9.464, 12.839], [3.32, 2.082, 11.938], [1.22, 8.806, 6.567], [0.684, 6.268, 10.865], [4.742, 5.158, 10.424], [9.922, 4.499, 5.83], [8.8, 5.603, 5.435], [1.813, 5.718, 7.678], [5.887, 7.891, 8.383], [8.947, 6.492, 13.081], [2.265, 1.51, 13.082], [9.631, 6.983, 14.468], [4.932, 5.23, 7.834], [3.539, 5.602, 5.612], [1.539, 9.665, 10.887], [4.605, 1.112, 11.716], [0.9, 5.006, 5.314], [4.689, 9.565, 10.146], [0.688, 9.114, 9.658], [7.725, 8.238, 10.092], [10.206, 5.974, 12.153], [4.967, 3.49, 5.919], [1.839, 7.519, 5.824], [1.67, 9.431, 14.464], [8.409, 1.913, 5.796], [7.998, 6.759, 7.671], [3.024, 1.074, 8.158], [6.468, 5.233, 22.264], [7.58, 3.484, 21.974], [8.323, 7.472, 16.072], [10.301, 10.481, 21.776], [6.741, 8.846, 20.164], [7.91, 1.734, 23.788], [8.244, 1.665, 17.333], [5.101, 1.731, 23.74], [10.3, 3.476, 21.772], [3.804, 10.481, 23.363], [3.645, 7.77, 14.965], [2.331, 10.48, 21.971], [7.581, 10.486, 21.974], [5.398, 10.346, 19.528], [1.216, 1.73, 22.253], [6.462, 5.225, 20.149], [1.218, 8.731, 22.255], [2.659, 8.732, 23.785], [2.659, 1.733, 23.779], [9.056, 3.481, 23.361], [1.218, 5.23, 22.254], [4.592, 4.475, 16.653], [0.97, 1.688, 20.101], [6.322, 1.714, 20.085], [6.469, 8.735, 22.262], [1.986, 1.763, 15.909], [3.273, 6.767, 19.462], [1.298, 6.281, 19.229], [5.052, 10.484, 21.78], [7.192, 6.989, 19.555], [3.691, 1.248, 16.986], [9.055, 10.483, 23.363], [7.912, 5.232, 23.79], [5.14, 3.558, 19.647], [10.353, 1.732, 23.732], [5.102, 5.232, 23.738], [2.33, 6.981, 21.972], [6.465, 1.734, 22.263], [4.149, 10.221, 15.433], [4.432, 2.62, 15.629], [3.804, 6.98, 23.364], [3.802, 3.481, 23.363], [1.9, 0.092, 19.48], [10.298, 6.98, 21.772], [5.102, 8.73, 23.735], [5.566, 0.047, 17.537], [2.659, 5.231, 23.784], [7.966, 2.847, 14.999], [0.989, 4.107, 14.048], [9.058, 6.981, 23.363], [7.912, 8.737, 23.789], [1.638, 8.675, 20.123], [0.078, 5.29, 17.851], [6.917, 7.467, 17.674], [5.051, 6.981, 21.779], [10.354, 5.229, 23.729], [5.051, 3.481, 21.78], [2.331, 3.483, 21.967], [10.354, 8.726, 23.731], [4.006, 6.315, 17.596], [10.388, 10.095, 18.623], [3.72, 0.911, 19.349], [9.482, 3.696, 18.349], [0.077, 8.093, 18.935], [3.798, 5.028, 20.033], [7.58, 6.984, 21.979], [2.692, 3.118, 14.471], [7.874, 3.76, 16.782], [6.291, 4.969, 15.781], [0.22, 7.434, 17.089], [9.102, 6.825, 19.243], [3.887, 3.092, 18.075], [9.16, 1.728, 19.482], [8.782, 10.122, 11.593], [6.326, 9.598, 12.114], [8.924, 5.507, 16.613], [4.964, 8.303, 16.81], [9.896, 0.894, 14.355], [9.537, 3.196, 13.339], [7.514, 0.606, 15.532], [6.605, 7.762, 15.1], [1.585, 6.336, 14.942], [8.155, 7.788, 12.55], [5.687, 6.086, 13.907], [7.883, 5.303, 13.253], [0.684, 0.07, 12.669], [4.315, 8.542, 19.077], [2.262, 10.295, 17.528], [6.289, 3.808, 17.996], [0.488, 0.013, 16.131], [8.894, 9.366, 16.171], [3.742, 3.424, 12.698]]}, "structure_after_r2SCAN": {"cell_angstrom": [10.5, 10.5, 29.0], "elements": "Si O Si Si Si O O O O Si O O Si O O O O O Si O O Si O O Si Si O Si O Si O O O O Si O O Si O Si O O O Si Si O Si Si Si O Si O O O Si O O O O O O O O Si O O O O O Si O O Hf O Hf O O O O O O Hf O O O Hf Hf O Hf O O Hf Hf Hf O O Hf O Hf O O Hf Hf Hf O Hf O O O Hf O O Hf Hf Hf O O O O O O Hf O O Hf O O O O O O O O O O Hf O O Hf Hf O O O O La O O O Sm O La La O La O Sm O Sm O O O Sm O O", "tags": "00001001110001000001110011011001110110111000011011000011100110111100100022121212221221212222211121112112212222112212212112211122222111111211111111111111111111111111", "positions_angstrom": [[8.664, 9.329, 6.204], [10.185, 8.838, 6.143], [7.684, 6.596, 6.057], [7.259, 2.282, 8.483], [7.734, 8.893, 11.536], [2.057, 10.131, 6.125], [5.978, 1.662, 7.689], [2.298, 6.172, 11.353], [4.703, 7.013, 12.112], [2.822, 2.383, 9.029], [9.453, 3.037, 5.21], [3.985, 9.291, 7.6], [4.941, 5.082, 6.23], [10.038, 1.747, 11.381], [10.035, 4.465, 7.459], [1.264, 8.725, 8.189], [8.048, 9.364, 7.724], [1.68, 3.224, 8.256], [7.469, 8.053, 8.523], [3.769, 4.985, 14.932], [3.623, 7.347, 9.546], [3.468, 9.246, 14.358], [6.226, 5.941, 5.714], [8.746, 0.332, 5.594], [5.221, 4.333, 9.125], [3.872, 6.444, 10.892], [8.416, 2.32, 7.368], [9.212, 0.745, 10.426], [4.245, 3.084, 9.05], [5.539, 1.998, 6.143], [4.389, 0.881, 5.873], [1.555, 4.814, 16.648], [0.2, 7.664, 10.246], [7.898, 1.393, 9.709], [3.386, 0.126, 6.914], [2.498, 2.165, 10.599], [0.469, 5.027, 9.869], [2.026, 5.938, 6.078], [10.075, 10.297, 9.415], [4.862, 10.003, 11.655], [6.743, 3.709, 9.104], [6.88, 1.986, 5.22], [7.811, 8.13, 5.456], [4.512, 8.522, 8.901], [0.859, 4.606, 8.373], [3.805, 9.508, 12.786], [3.458, 2.106, 11.921], [1.22, 8.806, 6.567], [0.75, 6.275, 10.864], [4.795, 5.17, 10.42], [9.922, 4.499, 5.83], [8.8, 5.603, 5.435], [1.813, 5.718, 7.678], [5.887, 7.891, 8.383], [9.06, 6.496, 13.089], [2.432, 1.524, 13.086], [9.754, 7.006, 14.462], [4.932, 5.23, 7.834], [3.539, 5.602, 5.612], [1.691, 9.684, 10.779], [4.73, 1.122, 11.669], [0.9, 5.006, 5.314], [4.724, 9.573, 10.117], [0.729, 9.123, 9.652], [7.772, 8.194, 10.087], [10.326, 5.99, 12.178], [4.967, 3.49, 5.919], [1.839, 7.519, 5.824], [1.819, 9.356, 14.483], [8.409, 1.913, 5.796], [7.998, 6.759, 7.671], [3.024, 1.074, 8.158], [6.818, 5.189, 22.245], [7.93, 3.439, 21.955], [8.472, 7.46, 16.084], [10.651, 10.436, 21.757], [7.056, 8.833, 20.147], [8.261, 1.69, 23.769], [8.461, 1.684, 17.372], [5.452, 1.686, 23.721], [10.65, 3.432, 21.753], [4.154, 10.436, 23.344], [3.832, 7.727, 14.856], [2.682, 10.435, 21.952], [7.932, 10.441, 21.955], [5.687, 10.325, 19.517], [1.567, 1.686, 22.234], [6.755, 5.154, 20.139], [1.568, 8.686, 22.237], [3.01, 8.687, 23.767], [3.009, 1.689, 23.76], [9.406, 3.436, 23.342], [1.568, 5.185, 22.235], [4.768, 4.45, 16.669], [1.287, 1.668, 20.086], [6.648, 1.675, 20.066], [6.819, 8.69, 22.243], [2.195, 1.754, 15.917], [3.489, 6.756, 19.456], [1.512, 6.257, 19.235], [5.402, 10.439, 21.761], [7.407, 6.95, 19.557], [3.913, 1.24, 16.97], [9.406, 10.438, 23.344], [8.263, 5.187, 23.771], [5.354, 3.514, 19.65], [10.704, 1.687, 23.713], [5.453, 5.188, 23.72], [2.68, 6.936, 21.953], [6.816, 1.689, 22.244], [4.313, 10.198, 15.37], [4.636, 2.61, 15.621], [4.155, 6.935, 23.345], [4.152, 3.436, 23.344], [2.186, 0.052, 19.489], [10.649, 6.935, 21.753], [5.452, 8.686, 23.717], [5.775, 0.052, 17.506], [3.009, 5.186, 23.766], [8.107, 2.867, 15.037], [1.158, 4.096, 14.046], [9.408, 6.936, 23.345], [8.262, 8.692, 23.77], [1.945, 8.618, 20.107], [0.225, 5.291, 17.901], [7.108, 7.393, 17.684], [5.401, 6.937, 21.76], [10.704, 5.184, 23.71], [5.401, 3.436, 21.762], [2.681, 3.438, 21.948], [10.704, 8.682, 23.713], [4.124, 6.303, 17.576], [10.658, 10.068, 18.658], [4.007, 0.876, 19.4], [9.623, 3.723, 18.415], [0.315, 8.064, 18.974], [4.072, 5.032, 20.033], [7.93, 6.94, 21.96], [2.857, 3.113, 14.475], [8.047, 3.767, 16.82], [6.455, 4.99, 15.81], [0.423, 7.461, 17.111], [9.318, 6.804, 19.241], [4.071, 3.045, 18.09], [9.432, 1.723, 19.517], [8.794, 10.12, 11.587], [6.363, 9.538, 12.092], [9.11, 5.506, 16.624], [5.138, 8.296, 16.78], [10.006, 0.897, 14.364], [9.664, 3.181, 13.365], [7.672, 0.621, 15.557], [6.788, 7.764, 15.087], [1.72, 6.324, 14.978], [8.23, 7.771, 12.547], [5.778, 6.07, 13.845], [8.038, 5.274, 13.251], [0.836, 0.033, 12.646], [4.606, 8.498, 19.146], [2.559, 10.246, 17.544], [6.433, 3.803, 17.982], [0.64, -0.034, 16.197], [8.998, 9.358, 16.233], [3.909, 3.438, 12.681]]}, "notes_on_the_results": {"known_limit": "Where our DFT code holds a lanthanide's 4f shell in the core, it uses pslibrary's PAW files with an added f projector. That projector was set by agreement with VASP, so a repeat in VASP isn't wholly independent. "}, "run_times": ["melt and quench of 2 cells with the learned potential PET-MAD, 64 runs (164 atoms): 2,513 to 6,662 s each on 4 vCPUs (AMD EPYC, Intel Xeon).", "r²SCAN relaxation in our DFT code, 128 runs (164 atoms): 166 to 1,082 s each on 16 vCPUs (AMD EPYC, Intel Xeon).", "HSE06 single point in our DFT code, 4 runs (164 atoms): 564 to 1,004 s each on 16 vCPUs (AMD EPYC, Intel Xeon)."]}